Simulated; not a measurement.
{"formula": "Ti3FeCo2", "space_group": "P4/mmm", "property": "orbital make-up of the electronic states", "method": {"name": "r²SCAN, with Löwdin's projections of the states", "program": "our DFT code", "known_error": "In our tests on 61 crystals, our DFT code and VASP agreed within 0.05 eV on a centre and 1 point on a share nine times in ten, but another choice of orbitals often changes a share by 10 to 60% of itself, and typically moves a centre by 0.1 eV, or by 0.3 for an early metal's d and 0.7 for a metal's p."}, "notes": ["Our DFT code projects the states on free atoms' orbitals, made orthogonal by Löwdin's method, and our own script averages over energy, so counts and shares are approximate.", "A shell's centre is the mean energy of the middle 80% of its filled states, over all its element's atoms, and its marks are the means around their 10% and 90% points. Its count includes its share of the bonds, so a formally empty shell has one too.", "Energies are from the Fermi level, and states are counted down to −12 eV, or −17 for Ti 3d. A shell may have gaps between its marks, so its centre is a mean and needn't be a level. Weight in a distant band can pull a mark far out, and the centre too.", "Densities of states are of both spins, and are converged to about 5%, except beside narrow peaks and in dips. Those at the Fermi level are averaged over about 0.1 eV, so beside a steep edge they take in its tail.", "The rest of the states lies in shells that aren't named, such as most elements' outer s, or in no orbital, as between the atoms. Most metals' empty p shells aren't projected on, so their neighbours' counts and shares take in part of that weight.", "The remaining notes are on the crystal's structure and ground state.", "r²SCAN puts the magnetic metals Cr, Fe and Co too low in energy beside many of their compounds, so one that has been made can seem unstable, most of all where that element is among its competing phases.", "r²SCAN can give a metal moments that are too large, or that the real one lacks, and can choose the wrong order."], "structure": {"cell": {"a": 2.983, "c": 8.969}, "sites": [["Ti", "1a", 0, 0, 0], ["Ti", "2g", 0, 0, 0.3365], ["Fe", "1d", 0.5, 0.5, 0.5], ["Co", "2h", 0.5, 0.5, 0.1651]], "relaxed_in": "r²SCAN", "starting_structure": "a calculated one from the Alexandria database"}, "values": {"filled_shells": {"Ti 3d": {"electrons_per_atom": 2.9, "centre_eV": -2.3, "lower_mark_eV": -4.0, "upper_mark_eV": -0.7}, "Fe 3d": {"electrons_per_atom": 6.9, "centre_eV": -2.0, "lower_mark_eV": -3.4, "upper_mark_eV": -0.8}, "Co 3d": {"electrons_per_atom": 7.8, "centre_eV": -2.59, "lower_mark_eV": -3.9, "upper_mark_eV": -1.4}}, "states_at_the_fermi_level_per_eV_per_atom": 0.48, "mean_states_per_eV_per_atom_in_ranges_from_the_fermi_level": {"−1.5 to 0 eV": 0.85, "−0.3 to 0 eV": 0.47, "0 to 0.3 eV": 0.54, "0 to 1.5 eV": 1.19}, "shares_at_the_fermi_level_percent": {"Ti 3d": 54, "Co 3d": 13, "Fe 3d": 11, "the rest": 22}, "states_at_the_fermi_level_per_eV_per_atom_of_its_element": {"Ti 3d": 0.52, "Fe 3d": 0.31, "Co 3d": 0.19}}, "ground_state": {"method": "r²SCAN", "program": "our DFT code", "energy_above_hull_meV_per_atom": 2, "magnetic_order": "ferrimagnetic"}, "notes_on_the_results": {"notes": ["Within 1.5 eV of the Fermi level the density of states, per eV and atom and averaged over about 0.1 eV, is highest (2.14) at +1.20 eV. Within 1.5 eV of the Fermi level it is lowest (0.46) at −0.10 eV."]}, "run_times": {"this_property": ["Our DFT code, r²SCAN single point with density of states (6 atoms, 576 k-points, 3,872-point k-mesh for the density of states, spin-polarised): 31 s on 16 vCPUs (AMD EPYC)."]}}